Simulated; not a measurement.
{"formula": "Tl3PaPu2S6", "space_group": "C2/m", "property": "relaxed structure and formation energy", "method": {"name": "r²SCAN+rVV10", "program": "dft", "known_error": "On compounds of Pa to Cm in our tests, with or without rVV10, it missed over 50 measured formation enthalpies by 0.07 to 0.08 eV per atom and 147 volumes by 2.2% on average."}, "notes": ["A learned potential took the relaxation's first steps, and DFT finished it. No distortion of lower symmetry was looked for, except any that an order of spins or orbitals brings, so the crystal may be unstable against one.", "The values with spin–orbit coupling rest on a further run, with no atom moved and the spins started along c. All the others leave it out. With Pa to Cm we haven't tested the coupling's effect on the formation energy against measurement, and it can differ much between functionals and between programs.", "The hull is built from a list of measured and predicted phases of these elements, in the same method. Most of those were relaxed by a learned potential and then loosely by DFT, which in a few left the potential's cell as it was.", "In our tests the cohesive energies of Th to Cm missed by up to 1 eV per atom.", "Without spin–orbit coupling, which lowers free atoms of Tl, Pb, Bi and Po, the cohesive energy is too high.", "The density takes Pu's mass number as 244.", "A label such as Tl1 counts that element's sites, in the structure's order.", "Our list of phases has no other structure of this formula, so none was compared.", "Few compounds of Pa have been made, so a missing competing phase is likelier than usual.", "A partly filled 5f shell has several states in r²SCAN, and a calculation can end in one that is up to 0.1 eV per atom above the lowest, with another gap and another ranking of the magnetic orders.", "The moments on protactinium and plutonium are the spins alone, without the orbital moment, which opposes the spin and is usually as large or larger. The real moments on protactinium and plutonium, and their order, may be quite different, or they may vanish. With five 5f electrons plutonium's real moment is about 1 μB at most, and with six it is zero, so a larger spin here doesn't mean a larger real moment.", "Protactinium and plutonium have no stable isotopes, so this crystal is radioactive.", "r²SCAN+rVV10 can give a metal moments that are too large, or that the real one lacks, and can choose the wrong order."], "caution": "Some of these results are doubtful; see the notes after them.", "structure": {"cell": {"a": 7.111, "b": 12.28, "c": 7.767, "beta": 107.65}, "sites": [["Tl", "2a", 0, 0, 0], ["Tl", "4g", 0, 0.3313, 0], ["Pa", "2d", 0, 0.5, 0.5], ["Pu", "4h", 0, 0.1654, 0.5], ["S", "4i", 0.2461, 0, 0.7052], ["S", "8j", 0.2285, 0.338, 0.7005]], "relaxed_in": "r²SCAN+rVV10", "before_relaxation": {"source": "a calculated one from the Alexandria database", "space_group": "C2/m", "cell": {"a": 7.078, "b": 12.255, "c": 7.865, "beta": 107.41}, "sites": [["Tl", "2a", 0, 0, 0], ["Tl", "4g", 0, 0.3307, 0], ["Pa", "2d", 0, 0.5, 0.5], ["Pu", "4h", 0, 0.1664, 0.5], ["S", "4i", 0.2422, 0, 0.6964], ["S", "8j", 0.2263, 0.3382, 0.6939]]}}, "values": {"formation_energy_eV_per_atom": -1.462, "energy_above_hull_meV_per_atom": 54, "cohesive_energy_eV_per_atom": 4.78, "band_gap_eV": 0.0, "states_at_fermi_level_per_eV_per_atom": 0.64, "unenhanced_sommerfeld_coefficient_mJ_per_K2_per_mol_of_atoms": 1.5, "density_g_per_cm3": 7.83, "volume_Å3_per_atom": 26.93, "magnetic_order": "antiferromagnetic", "kind_of_order_is_decided_in_this_method": false, "net_moment_μB_per_formula_unit": 0.0, "formation_energy_with_spin_orbit_eV_per_atom": -1.408, "band_gap_with_spin_orbit_eV": 0.0, "states_at_fermi_level_with_spin_orbit_per_eV_per_atom": 0.51, "dimensions_of_bonding": 3, "is_polar": false, "nearest_neighbours_Å": {"Pa–S": 2.74, "Pu–S": 2.82, "Tl–S": 3.21}, "neighbours": {"Tl1": "6 S (4 at 3.22 and 2 at 3.28 Å) [TlS₆ octahedron, angles 76 to 104°]", "Tl2": "6 S (2 at 3.21, 2 at 3.22 and 2 at 3.28 Å) [TlS₆ octahedron, angles 76 to 102°]", "Pa": "6 S (4 at 2.74 and 2 at 2.75 Å) [PaS₆ octahedron, angles 87 to 93°]", "Pu": "6 S (2 at 2.82 and 4 at 2.83 Å) [PuS₆ octahedron, angles 83 to 95°]", "S1": "1 Pa at 2.75 Å, 2 Pu at 2.83 Å and 3 Tl (2 at 3.21 and 1 at 3.28 Å)", "S2": "1 Pa at 2.74 Å, 2 Pu at 2.82 and 2.83 Å and 3 Tl (2 at 3.22 and 1 at 3.28 Å)"}, "lowest_mixture_of_other_formulas": [{"formula": "Tl4PaS4", "space_group": "C2/m", "share_of_atoms": 0.375, "formation_energy_eV_per_atom": -0.97, "structure_is_by_analogy": true}, {"formula": "PaPu2S5", "space_group": "Pnma", "share_of_atoms": 0.333, "formation_energy_eV_per_atom": -2.109, "structure_is_by_analogy": true}, {"formula": "Pu2S3", "space_group": "Pnma", "share_of_atoms": 0.208, "formation_energy_eV_per_atom": -2.157, "structure_is_by_analogy": true}, {"formula": "Tl", "share_of_atoms": 0.083}], "energy_above_that_mixture_meV_per_atom": 54}, "notes_on_the_results": {"notes": ["The states at the Fermi level are averaged over about 0.1 eV. Its bands overlap so little that this average may be what gives it most of them, so they and the Sommerfeld coefficient are only rough.", "Through its 6 S, each Tl shares edges with 6 Tl, 2 Pa and 4 Pu, and corners with 2 Pa and 4 Pu. Through its 6 S, Pa shares edges with 6 Tl and 6 Pu, and corners with 6 Tl. Through its 6 S, Pu shares edges with 6 Tl, 3 Pa and 3 Pu, and corners with 6 Tl.", "The formation energy is relative to hcp Tl, tetragonal Pa, distorted δ-Pu (not its usual form, antiferromagnetic in r²SCAN+rVV10, unlike the real metal) and orthorhombic S₈.", "The magnetic order is undecided, since the lowest states are too close to rank with confidence.", "Any gap is under 0.05 eV, as the valence and conduction bands touch or nearly do. They are at most 0.03 eV apart. r²SCAN puts the filled 5f levels of protactinium and plutonium too high and the empty ones too low, which can close a gap."]}, "run_times": {"relaxation_and_ground_state": ["The learned potential PET-OMat, first guess at the structure, which DFT may not use (12 atoms): 10 s on 4 vCPUs (AMD EPYC).", "r²SCAN+rVV10 single point (12 atoms, 30 k-points, spin-polarised): 4.3 min on 4 vCPUs (Intel Xeon).", "r²SCAN+rVV10 single point, 20 runs (spin-polarised, light settings): from 63 s (12 atoms, 180 k-points) to 19 min (24 atoms, 80 k-points) on 16 vCPUs (Intel Xeon), summing to 97 min.", "r²SCAN+rVV10 single point (24 atoms, 90 k-points, spin-polarised, light settings): 18 min on 32 vCPUs (Intel Xeon).", "r²SCAN+rVV10 relaxation, 3 runs (spin-polarised): from 4.9 min (12 atoms, 294 k-points, 2 steps) to 14 min (24 atoms, 147 k-points, 2 steps) on 16 vCPUs (Intel Xeon), summing to 31 min.", "r²SCAN+rVV10 single point, with its SCF unconverged (24 atoms, 90 k-points, spin-polarised, light settings): 8.2 min on 16 vCPUs (Intel Xeon).", "r²SCAN+rVV10 single point with band energies (24 atoms, 147 k-points, bands at 123 k-points, spin-polarised): 17 min on 32 vCPUs (Intel Xeon).", "r²SCAN+rVV10 single point with density of states (24 atoms, 30 k-points, 240-point k-mesh for the density of states, spin-polarised): 13 min on 16 vCPUs (Intel Xeon).", "r²SCAN+rVV10+SOC single point with density of states (24 atoms, 30 k-points, 240-point k-mesh for the density of states): 41 min on 16 vCPUs (Intel Xeon).", "Together these used 70 vCPU-hours."]}}